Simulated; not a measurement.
{"property": "formation energy and charge levels of a defect in a 2D semiconductor or insulator", "host": "monolayer WSe₂ (2H)", "formula": "WSe2", "defect": "an adatom of W", "symbol": "W_ad", "series": ["Adatoms on monolayer WSe₂, with what is put in changing", "Monolayers with W as an adatom, with the host changing", "W_ad in monolayer WSe₂, with the biaxial strain changing"], "method": "Plane-wave PAW DFT in our DFT code, on a free-standing monolayer that repeats only in its plane, with no symmetry and no vibrations. r²SCAN+rVV10 made 137 rough relaxations in a cell of 48 sites at one k-point, from different sites, remade bonds, random moves and net spins, and from the lowest neutral shapes among 120 relaxations in the learned potential PET-MAD and in another. r²SCAN+rVV10 relaxed the lowest few at each charge in the main cell of 108 sites at Γ, and HSE06, which has no dispersion here, relaxed the lowest few of those, and each charge's shape at the next. r²SCAN+rVV10 also tried HSE06's lowest. rev-vdW-DF2 relaxed only r²SCAN+rVV10's lowest, or failing that HSE06's. Each of these three functionals has its own lattice, which is held. Forces were brought under 0.025 eV/Å. The charges from −2 to +2 were tried. The screened hybrid is a single point on HSE06's structure. It is r²SCAN with a share of exact exchange that follows the sheet's calculated screening, from 6% at short range to 100% at long range. Spin–orbit coupling is only in the values that name it, which are single points with any moment along the normal. Each listed charge's lowest state in the main cell was tested by our DFT code's search for lower electronic states. A charged cell is corrected to a lone defect by our own form of the dielectric-slab correction (after Komsa and others, Phys. Rev. X 4, 031044), with r²SCAN+rVV10's static polarisabilities and the far atoms' potentials. The large cell has 243 sites.", "lab_check_and_known_error": "This kind missed its lab check for levels, sites and ionisation energies, and passed it for the type of doping. The levels were measured by tunnelling in Mo and W dichalcogenides on substrates, while these sheets are free, and are themselves uncertain by 0.1 to 0.35 eV. With spin–orbit shifts added, HSE06's one-electron levels missed 21 measured depths by 0.30 eV on average (14% of the gap, against a mark of 10%), mostly by being shallower, and ordered 87% of clearly different pairs rightly. Its charge transition levels missed 12 by 0.29 eV (15%), the screened hybrid's by 0.27 (14%), and both ordered only 55% rightly. HSE06 had the measured type of doping in 24 of 26 cases, and the site, shape or spin in 10 of 14, some of them measured on thicker crystals, and two hosts' ionisation energies missed by 3% on average. Before doubtful measurements were set aside those were 25 of 29, 10 of 15 and, for three hosts, 6%. No formation energy was checked against a measurement. In r²SCAN+rVV10, and mostly in Mo and W dichalcogenides, a cell about twice as large moved formation energies and levels by 0.02 eV on average (under 1% of the mean energy or gap), though a shallow carrier's can move by 0.2. In that functional VASP repeated 49 formation energies to 0.02 eV on average (0.7% of their mean size), and 99 levels to under 0.01 eV (0.3% of the gap). In 59 cases from across this kind, a search with three times the starts found an HSE06 state that was over 0.1 eV lower (4% of a typical gap) at 10 of 195 charges, by up to 0.85 eV, though at none in a Mo or W dichalcogenide.", "definitions": "A defect counts as named while its guests stay near their sites and no other atom leaves its own by most of a bond. Other defects of the same atoms, such as swaps, weren't searched in full. Charge transition levels are thermodynamic, between the lowest shapes and spins found at each charge, and include the weakly screened energy of charging a sheet in vacuum. Of the band gaps, only the screened hybrid's and G₀W₀'s have that energy too, so a level just beyond another method's edge (a negative depth) can be inside a free sheet's gap. The screened hybrid's depths can be a few tenths of an eV too large, as its gap is mostly wider than G₀W₀'s and lacks spin–orbit coupling. A substrate or a dielectric would narrow the gap, and make donors and acceptors shallower. A carrier spreads over the cell if its mean weight on the outer half of the atoms is over 60% of that on all. A charge that is only such a carrier isn't counted, and a method that doesn't hold a charge has no value for its levels. A defect that is positive at mid-gap acts as a donor, and one that is negative as an acceptor, while a neutral one may still be a deep trap. There two charges are given where a level lies within 0.1 eV, and a neutral defect's spread carrier counts as given up. The screening length is 2π times the in-plane polarisability. One-electron levels are Kohn–Sham eigenvalues above that method's valence band, aligned by the far atoms with no charge correction. They're among the ten bands on either side of the last filled one, less those that spread over the cell. Without spin or spin–orbit coupling each holds two electrons. HSE06's solid reservoirs have r²SCAN+rVV10's cells, which are scaled to its own minimum unless they hold layers, chains or molecules. In a limit that is rich in one of the host's elements, the monolayer sets the other's, and no further compound is considered. A method in which the monolayer is unstable against its elements has no such limits. Heights count from the bent sheet, and nearest atoms are in Å from the defect's middle, with z along the normal. Moments are Hirshfeld's. A small v is a vacancy.", "notes": ["In HSE06 and r²SCAN+rVV10 neutral W_ad is metastable, since the same atoms are lower as another defect, which is described at the end. No barrier between them was calculated, and no other neutral value is of that form.", "In the screened hybrid the charge -2 is stable over less than 0.15 eV, which is within the method's error."], "host_values": {"lattice_constants_Å": {"HSE06": [3.287], "r²SCAN+rVV10": [3.299], "rev-vdW-DF2": [3.304]}, "bonds_in_HSE06_Å": {"W–Se": [2.52]}, "band_gap_eV": {"HSE06": 2.08, "screened hybrid": 2.58, "r²SCAN+rVV10": 1.7, "rev-vdW-DF2": 1.6, "r²SCAN+rVV10 with spin–orbit coupling": 1.41, "G₀W₀ from r²SCAN, on HSE06's structure": 2.35}, "valence_band_from_the_vacuum_eV": {"HSE06": -5.47, "screened hybrid": -5.77, "r²SCAN+rVV10": -5.34, "rev-vdW-DF2": -5.31, "r²SCAN+rVV10 with spin–orbit coupling": -5.09}, "static_screening_length_in_r²SCAN+rVV10_Å": 44.1, "formation_energy_eV_per_formula_unit": {"HSE06": -1.94, "r²SCAN+rVV10": -1.62, "rev-vdW-DF2": -1.48}}, "formation_energy_when_neutral_eV": {"caution": "Some of these results are doubtful; see the notes after them.", "from bcc W": {"HSE06": 6.54, "r²SCAN+rVV10": 6.44, "rev-vdW-DF2": 6.09, "r²SCAN+rVV10 in the large cell": 6.42}, "W-rich": {"HSE06": 6.54, "r²SCAN+rVV10": 6.44, "rev-vdW-DF2": 6.09}, "Se-rich": {"HSE06": 8.48, "r²SCAN+rVV10": 8.07, "rev-vdW-DF2": 7.57}, "notes_on_the_results": {"caution": ["At the charge 0 the same atoms were 2.4 eV lower as another defect, in HSE06, which isn't counted."]}}, "energy_released_as_the_free_neutral_atom_joins_the_sheet_eV": {"HSE06": 1.12, "r²SCAN+rVV10": 1.91, "rev-vdW-DF2": 2.65, "r²SCAN+rVV10 in the large cell": 1.94}, "charge_with_the_Fermi_level_at_mid_gap": {"HSE06": "0", "screened hybrid": "0", "r²SCAN+rVV10": "0", "rev-vdW-DF2": "0"}, "charges_stable_within_the_gap": {"HSE06": [1, 0, -1], "screened hybrid": [1, 0, -1, -2]}, "charge_transition_levels": [{"transition": "(+2/+1)", "caution": "Some of these results are doubtful; see the notes after them.", "from_the_vacuum_eV": {"HSE06": -5.9, "screened hybrid": -5.9, "r²SCAN+rVV10": -5.89, "rev-vdW-DF2": -5.86, "r²SCAN+rVV10 with spin–orbit coupling": -5.87, "r²SCAN+rVV10 in the large cell": -5.91}, "above_the_valence_band_eV": {"HSE06": -0.42, "screened hybrid": -0.13, "r²SCAN+rVV10": -0.55, "rev-vdW-DF2": -0.54, "r²SCAN+rVV10 with spin–orbit coupling": -0.78, "r²SCAN+rVV10 in the large cell": -0.56}, "below_the_conduction_band_eV": {"HSE06": 2.5, "screened hybrid": 2.71, "r²SCAN+rVV10": 2.25, "rev-vdW-DF2": 2.14, "r²SCAN+rVV10 with spin–orbit coupling": 2.19, "r²SCAN+rVV10 in the large cell": 2.26}, "notes_on_the_results": {"caution": ["At the charge +2 the same atoms were 1.5 eV lower as another defect, in HSE06, which isn't counted. At the charge +1 the same atoms were 1.9 eV lower as another defect, in HSE06, which isn't counted."]}}, {"transition": "(+1/0)", "caution": "Some of these results are doubtful; see the notes after them.", "from_the_vacuum_eV": {"HSE06": -4.94, "screened hybrid": -4.95, "r²SCAN+rVV10": -4.98, "rev-vdW-DF2": -5.04, "r²SCAN+rVV10 with spin–orbit coupling": -4.98, "r²SCAN+rVV10 in the large cell": -4.98}, "above_the_valence_band_eV": {"HSE06": 0.54, "screened hybrid": 0.82, "r²SCAN+rVV10": 0.37, "rev-vdW-DF2": 0.28, "r²SCAN+rVV10 with spin–orbit coupling": 0.11, "r²SCAN+rVV10 in the large cell": 0.37}, "below_the_conduction_band_eV": {"HSE06": 1.54, "screened hybrid": 1.76, "r²SCAN+rVV10": 1.33, "rev-vdW-DF2": 1.32, "r²SCAN+rVV10 with spin–orbit coupling": 1.3, "r²SCAN+rVV10 in the large cell": 1.33}, "notes_on_the_results": {"caution": ["At the charge +1 the same atoms were 1.9 eV lower as another defect, in HSE06, which isn't counted. At the charge 0 the same atoms were 2.4 eV lower as another defect, in HSE06, which isn't counted."]}}, {"transition": "(0/-1)", "caution": "Some of these results are doubtful; see the notes after them.", "from_the_vacuum_eV": {"HSE06": -3.89, "screened hybrid": -3.92, "r²SCAN+rVV10": -3.95, "rev-vdW-DF2": -3.98, "r²SCAN+rVV10 with spin–orbit coupling": -3.93, "r²SCAN+rVV10 in the large cell": -3.94}, "above_the_valence_band_eV": {"HSE06": 1.58, "screened hybrid": 1.84, "r²SCAN+rVV10": 1.4, "rev-vdW-DF2": 1.33, "r²SCAN+rVV10 with spin–orbit coupling": 1.16, "r²SCAN+rVV10 in the large cell": 1.41}, "below_the_conduction_band_eV": {"HSE06": 0.5, "screened hybrid": 0.73, "r²SCAN+rVV10": 0.31, "rev-vdW-DF2": 0.27, "r²SCAN+rVV10 with spin–orbit coupling": 0.25, "r²SCAN+rVV10 in the large cell": 0.3}, "notes_on_the_results": {"caution": ["At the charge 0 the same atoms were 2.4 eV lower as another defect, in HSE06, which isn't counted. At the charge -1 the same atoms were 1.3 eV lower as another defect, in r²SCAN+rVV10's rough search, which isn't counted."]}}, {"transition": "(-1/-2)", "caution": "Some of these results are doubtful; see the notes after them.", "from_the_vacuum_eV": {"HSE06": -3.22, "screened hybrid": -3.21, "r²SCAN+rVV10": -3.24, "rev-vdW-DF2": -3.29, "r²SCAN+rVV10 with spin–orbit coupling": -3.22, "r²SCAN+rVV10 in the large cell": -3.27}, "above_the_valence_band_eV": {"HSE06": 2.26, "screened hybrid": 2.56, "r²SCAN+rVV10": 2.11, "rev-vdW-DF2": 2.02, "r²SCAN+rVV10 with spin–orbit coupling": 1.87, "r²SCAN+rVV10 in the large cell": 2.08}, "below_the_conduction_band_eV": {"HSE06": -0.18, "screened hybrid": 0.02, "r²SCAN+rVV10": -0.4, "rev-vdW-DF2": -0.43, "r²SCAN+rVV10 with spin–orbit coupling": -0.45, "r²SCAN+rVV10 in the large cell": -0.37}, "notes_on_the_results": {"caution": ["At the charge -1 the same atoms were 1.3 eV lower as another defect, in r²SCAN+rVV10's rough search, which isn't counted. At the charge -2 the same atoms were 2.2 eV lower as another defect, in r²SCAN+rVV10's rough search, though against the neutral state the counted one then gained most of that in the main cell."]}}], "agreement_of_the_methods": "HSE06, r²SCAN+rVV10 and rev-vdW-DF2 agree on the sign of the formation energy from the elements, and span 0.45 eV, or 7% of the largest. HSE06, screened hybrid, r²SCAN+rVV10 and rev-vdW-DF2 agree on its charge at mid-gap. From the vacuum, the 4 functionals' (+2/+1) levels span 0.04 eV, or 2% of HSE06's gap. From the vacuum, the 4 functionals' (+1/0) levels span 0.10 eV, or 5% of HSE06's gap. From the vacuum, the 4 functionals' (0/-1) levels span 0.09 eV, or 4% of HSE06's gap. From the vacuum, the 4 functionals' (-1/-2) levels span 0.08 eV, or 4% of HSE06's gap.", "states": [{"charge": 2, "method": "HSE06", "net_spin_μB": 0, "structure": "One W lies 0.10 Å beyond the sheet's outer plane of atoms, in a hollow, with 4 Se at 2.37 (×2), 2.63 and 2.71 Å and 3 W at 2.37 and 2.93 (×2) Å. Of the host's atoms, these have drawn apart: Se–W from 2.52 to 3.63 Å (×2).", "Bader_charges_e": ["W +0.76"], "one_electron_levels_in_the_gap_eV": {"HSE06": ["0.91: empty, 63% on W, 37% on Se", "1.14: empty, 72% on W, 28% on Se", "1.33: empty, 70% on W, 30% on Se", "1.79: empty, 65% on W, 35% on Se", "1.95: empty, 66% on W, 34% on Se", "1.99: empty, 59% on W, 41% on Se"], "r²SCAN+rVV10 with spin–orbit coupling": ["0.31 (×2): empty", "0.56 (×2): empty", "0.80 (×2): empty", "1.13 (×2): empty", "1.26 (×2): empty", "1.31 (×2): empty"]}, "charge_correction_eV": 3.01, "nearest_atoms": ["W 0.00 0.00 1.79", "Se -1.17 2.01 2.25", "Se 1.15 -2.02 2.25", "W -0.90 -0.52 -0.34", "Se 2.28 1.31 1.90", "Se -2.34 -1.35 1.61", "W 2.37 -0.67 0.19", "W 0.60 2.39 0.19", "Se 0.87 -1.56 -1.69", "Se -0.91 1.53 -1.69", "W -2.56 2.39 0.05", "W 0.79 -3.41 0.05"]}, {"charge": 1, "method": "HSE06", "net_spin_μB": 1, "structure": "One W lies 0.04 Å beyond the sheet's outer plane of atoms, in a hollow, with 3 W at 2.35 and 2.93 (×2) Å and 4 Se at 2.39 (×2), 2.64 and 2.68 Å. Of the host's atoms, these have drawn apart: Se–W from 2.52 to 3.65 Å (×2). The sheet bends by 0.2 Å across the cell.", "largest_moments_μB": ["W 0.42", "W 0.15", "W 0.15"], "Bader_charges_e": ["W +0.70"], "one_electron_levels_in_the_gap_eV": {"HSE06": ["0.29: up, filled, 62% on W, 38% on Se", "1.39: up, empty, 71% on W, 29% on Se", "1.54: up, empty, 68% on W, 32% on Se", "1.91: up, empty, 68% on W, 32% on Se", "1.24: down, empty, 67% on W, 33% on Se", "1.54: down, empty, 70% on W, 30% on Se", "1.63: down, empty, 69% on W, 31% on Se", "1.93: down, empty, 69% on W, 31% on Se"], "r²SCAN+rVV10 with spin–orbit coupling": ["0.14: filled", "0.56: empty", "0.78: empty", "0.89: empty", "1.00: empty", "1.04: empty", "1.25 (×2): empty"]}, "charge_correction_eV": 0.76, "nearest_atoms": ["W 0.00 0.00 1.74", "W -0.91 -0.53 -0.37", "Se -1.12 2.06 2.21", "Se 1.22 -2.00 2.21", "Se 2.28 1.32 1.91", "Se -2.32 -1.34 1.59", "W 2.42 -0.70 0.24", "W 0.61 2.45 0.24", "Se -0.89 1.56 -1.65", "Se 0.90 -1.55 -1.65", "W -2.56 2.42 0.07", "W 0.82 -3.43 0.07"]}, {"charge": 0, "method": "HSE06", "net_spin_μB": 0, "structure": "One W lies 1.58 Å from the sheet's middle plane, in a hollow, with 5 W at 2.34, 2.89 (×2) and 3.87 (×2) Å and 4 Se at 2.40 (×2), 2.63 and 2.69 Å. Of the host's atoms, these have drawn apart: Se–W from 2.52 to 3.69 Å (×2). The sheet bends by 0.2 Å across the cell.", "Bader_charges_e": ["W +0.66"], "one_electron_levels_in_the_gap_eV": {"HSE06": ["0.03: filled, 66% on W, 34% on Se", "0.53: filled, 65% on W, 35% on Se", "1.55: empty, 67% on W, 33% on Se", "1.88: empty, 68% on W, 31% on Se", "2.02: empty, 73% on W, 27% on Se"], "r²SCAN+rVV10 with spin–orbit coupling": ["0.34 (×2): filled", "0.93 (×2): empty", "1.25 (×2): empty", "1.36 (×2): empty"]}, "nearest_atoms": ["W 0.00 0.00 1.62", "W -0.98 -0.57 -0.42", "Se -1.11 2.05 2.18", "Se 1.22 -1.99 2.18", "Se 2.27 1.31 1.92", "Se -2.33 -1.35 1.56", "W 2.46 -0.74 0.29", "W 0.59 2.50 0.29", "Se -0.90 1.56 -1.62", "Se 0.91 -1.56 -1.63", "W -2.58 2.43 0.07", "W 0.81 -3.45 0.07", "Se 2.23 1.29 -1.30"], "next_states_found": [{"higher_by_eV": {"HSE06": 0.18}, "net_spin_μB": 2, "structure": "One W lies 0.03 Å beyond the sheet's outer plane of atoms, in a hollow, with 5 W at 2.33, 3.01 (×2) and 3.87 (×2) Å and 4 Se at 2.38 (×2), 2.67 and 2.70 Å. Of the host's atoms, these have drawn apart: Se–W from 2.52 to 3.67 Å (×2). The sheet bends by 0.1 Å across the cell."}]}, {"charge": -1, "method": "HSE06", "net_spin_μB": 1, "structure": "One W lies 1.45 Å from the sheet's middle plane, in a hollow, with 5 W at 2.31, 2.86 (×2) and 3.81 (×2) Å and 4 Se at 2.40 (×2), 2.67 and 2.77 Å. Of the host's atoms, these have drawn apart: Se–W from 2.52 to 3.73 Å (×2). The sheet bends by 0.2 Å across the cell.", "largest_moments_μB": ["W 0.20", "W 0.17", "W 0.17", "W 0.16"], "Bader_charges_e": ["W +0.68"], "one_electron_levels_in_the_gap_eV": {"HSE06": ["0.13: up, filled, 57% on W, 43% on Se", "0.51: up, filled, 64% on W, 36% on Se", "0.90: up, filled, 66% on W, 34% on Se", "2.00: up, empty, 70% on W, 30% on Se", "0.25: down, filled, 56% on W, 44% on Se", "0.60: down, filled, 65% on W, 35% on Se", "1.61: down, empty, 65% on W, 35% on Se", "2.05: down, empty, 70% on W, 30% on Se"], "r²SCAN+rVV10 with spin–orbit coupling": ["0.03: filled", "0.11: filled", "0.32: filled", "0.42: filled", "0.70: filled", "1.02: empty", "1.36: empty", "1.40: empty"]}, "charge_correction_eV": 0.75, "nearest_atoms": ["W 0.00 0.00 1.49", "W 1.10 -0.64 -0.43", "Se 1.11 2.02 2.18", "Se -1.20 -1.97 2.18", "Se -2.28 1.32 1.90", "Se 2.40 -1.38 1.57", "W -2.49 -0.74 0.30", "W -0.60 2.53 0.30", "Se -0.88 -1.54 -1.60", "Se 0.89 1.53 -1.60", "Se -2.23 1.29 -1.30", "W -0.80 -3.44 0.07", "W 2.58 2.42 0.07"], "next_states_found": [{"higher_by_eV": {"HSE06": 0.39}, "net_spin_μB": 1, "structure": "One W lies 1.14 Å along the normal and 0.07 Å sideways from a site of W, with 7 W at 2.25, 3.35 (×2), 3.48 (×2) and 3.56 (×2) Å and 3 Se at 2.41 Å. From it, that site's other neighbours are 3 Se at 3.81 (×2) and 3.89 Å. One W lies 1.11 Å along the normal and 0.07 Å sideways from a site of W, with 7 W at 2.25, 3.34 (×2), 3.48 (×2) and 3.55 (×2) Å and 3 Se at 2.41 Å. Of the host's atoms, these have drawn together: W–W from 3.29 to 2.93 Å."}, {"higher_by_eV": {"HSE06": 0.43}, "net_spin_μB": 3, "structure": "One W lies 0.06 Å beyond the sheet's outer plane of atoms, in a hollow, with 5 W at 2.34, 3.01 (×2) and 3.87 (×2) Å and 4 Se at 2.37 (×2), 2.69 and 2.80 Å. Of the host's atoms, these have drawn apart: Se–W from 2.52 to 3.65 Å and Se–W from 2.52 to 3.66 Å."}]}, {"charge": -2, "method": "HSE06", "net_spin_μB": 0, "structure": "One W lies 1.26 Å from the sheet's middle plane, in a hollow, with 5 W at 2.27, 2.79 (×2) and 3.73 (×2) Å and 6 Se at 2.42 (×2), 2.69, 3.00 and 3.33 (×2) Å. Of the host's atoms, these have drawn apart: Se–W from 2.52 to 3.75 Å (×2). The sheet bends by 0.2 Å across the cell.", "Bader_charges_e": ["W +0.73"], "one_electron_levels_in_the_gap_eV": {"HSE06": ["0.08: filled, 69% on W, 31% on Se", "0.39: filled, 68% on W, 32% on Se", "0.52 (×2): filled, 60% on W, 40% on Se", "0.84: filled, 64% on W, 36% on Se"], "r²SCAN+rVV10 with spin–orbit coupling": ["0.21 (×2): filled", "0.31 (×2): filled", "0.39 (×2): filled", "0.66 (×2): filled"]}, "charge_correction_eV": 3.02, "nearest_atoms": ["W 0.00 0.00 1.32", "W 1.28 -0.74 -0.41", "Se 1.13 1.95 2.20", "Se -1.12 -1.95 2.20", "Se -2.28 1.32 1.89", "W -0.60 2.53 0.30", "W -2.49 -0.75 0.30", "Se 2.59 -1.49 1.56", "Se -0.80 -1.53 -1.53", "Se 0.93 1.47 -1.53", "Se -2.20 1.27 -1.30", "W -0.74 -3.45 0.10", "W 2.62 2.36 0.10"], "next_states_found": [{"higher_by_eV": {"HSE06": 0.76}, "net_spin_μB": 0, "structure": "One W lies 1.53 Å from the sheet's middle plane, in line with a site of W along the normal, with 7 W at 2.28, 3.45 (×2), 3.58 (×2) and 3.60 (×2) Å and 3 Se at 2.37 and 2.39 (×2) Å. Of the host's atoms, these have drawn together: W–W from 3.29 to 2.71 Å. Of the host's atoms, these have drawn apart: Se–W from 2.52 to 3.67 Å and Se–W from 2.52 to 3.69 Å (×2)."}, {"higher_by_eV": {"HSE06": 2.06}, "net_spin_μB": 4, "structure": "One W lies 1.39 Å beyond the sheet's outer plane of atoms, in line with a site of W along the normal, with 3 Se at 2.40 (×2) and 2.42 Å and 1 W at 2.94 Å."}]}], "lowest_neutral_shapes_of_the_search": [{"method": "r²SCAN+rVV10, roughly, in the small cell", "above_the_lowest_eV": 0.0, "net_spin_μB": 0, "structure": "One W lies 1.56 Å from the sheet's middle plane, in a hollow, with 5 W at 2.35, 2.86, 2.89, 3.82 and 3.85 Å and 4 Se at 2.40 (×2), 2.64 and 2.69 Å. Of the host's atoms, these have drawn apart: Se–W from 2.53 to 3.69 Å and Se–W from 2.53 to 3.76 Å."}, {"method": "r²SCAN+rVV10, roughly, in the small cell", "above_the_lowest_eV": 0.66, "net_spin_μB": 6, "structure": "One W lies 1.66 Å beyond the sheet's outer plane of atoms, in line with a site of W along the normal, with 3 Se at 2.57 Å and 1 W at 3.27 Å."}, {"method": "r²SCAN+rVV10, roughly, in the small cell", "above_the_lowest_eV": 0.85, "net_spin_μB": 6, "structure": "One W lies 2.00 Å beyond the sheet's outer plane of atoms, in a hollow, with 3 Se at 2.74 (×2) and 2.76 Å."}, {"method": "r²SCAN+rVV10, roughly, in the small cell", "above_the_lowest_eV": 1.06, "net_spin_μB": 4, "structure": "One W lies 1.16 Å beyond the sheet's outer plane of atoms, in line with a site of W along the normal, with 3 Se at 2.34 and 2.46 (×2) Å and 1 W at 2.82 Å. Of the host's atoms, these have drawn apart: Se–W from 2.53 to 3.19 Å."}], "the_same_neutral_atoms_as_another_defect": {"lower_by_eV": {"HSE06": 2.37, "r²SCAN+rVV10": 2.32}, "method": "HSE06", "net_spin_μB": 0, "structure": "One Se lies 2.16 Å outwards and 0.36 Å sideways from a site of Se, with 1 W at 2.28 Å. From it, that site's other neighbours are 3 W at 3.99 and 4.48 (×2) Å. One W lies 0.16 Å outwards and 0.72 Å sideways from a site of Se, with 5 Se at 2.28, 2.62 (×2) and 3.38 (×2) Å and 4 W at 2.59 (×2), 2.99 and 3.53 Å."}, "run_times": ["r²SCAN+rVV10 single point in our DFT code (48 atoms): 18 s on 4 vCPUs (AMD EPYC).", "r²SCAN+rVV10 rough relaxations of the search, up to eight in turn, in our DFT code, 25 runs (49 atoms): 57 to 3,492 s each on 4 vCPUs (AMD EPYC).", "relaxations with a learned potential, and not DFT (49 atoms): 9 s on one shared H100.", "relaxations with the learned potential PET-MAD, and not DFT (49 atoms): 148 s on 16 vCPUs (AMD EPYC).", "r²SCAN+rVV10 single point in our DFT code, 7 runs (108 to 109 atoms): 36 to 82 s each on 16 vCPUs (AMD EPYC).", "r²SCAN+rVV10 relaxation in our DFT code, 16 runs (109 atoms): 53 to 314 s each on 16 vCPUs (AMD EPYC).", "HSE06 single point in our DFT code (108 atoms): 14 s on one H200.", "HSE06 relaxation in our DFT code, 9 runs (109 atoms): 13 to 27 s each on one H200.", "HSE06 relaxation in our DFT code, 7 runs (109 atoms): 183 to 1,019 s each on 16 vCPUs (AMD EPYC).", "HSE06 relaxation in our DFT code (109 atoms): 17 s on one H100.", "r²SCAN+rVV10 search for a lower electronic state in our DFT code, 6 runs (109 atoms): 194 to 466 s each on 16 vCPUs (AMD EPYC).", "HSE06 search for a lower electronic state in our DFT code (109 atoms): 1,582 s on 16 vCPUs (AMD EPYC).", "HSE06 search for a lower electronic state in our DFT code, 2 runs (109 atoms): 51 to 73 s each on one H100.", "screened hybrid single point in our DFT code (108 atoms): 24 s on one H100.", "screened hybrid single point with a search for a lower electronic state in our DFT code, 2 runs (109 atoms): 45 to 52 s each on one H100.", "rev-vdW-DF2 single point in our DFT code (108 atoms): 27 s on 16 vCPUs (AMD EPYC).", "rev-vdW-DF2 relaxation with a search for a lower electronic state in our DFT code, 5 runs (109 atoms): 59 to 204 s each on 16 vCPUs (AMD EPYC).", "r²SCAN+rVV10 spin–orbit single point in our DFT code (108 atoms): 14 s on one H100.", "r²SCAN+rVV10 spin–orbit single point with a search for a lower electronic state in our DFT code, 3 runs (109 atoms): 20 to 44 s each on one H100.", "r²SCAN+rVV10 single point in our DFT code (243 atoms): 13 s on one H200.", "r²SCAN+rVV10 relaxation in our DFT code (244 atoms): 22 s on one H100.", "HSE06 search for a lower electronic state in our DFT code, 3 runs (109 atoms): 42 to 52 s each on one H200.", "screened hybrid single point with a search for a lower electronic state in our DFT code, 3 runs (109 atoms): 45 to 107 s each on one H200.", "r²SCAN+rVV10 relaxation in our DFT code, 4 runs (244 atoms): 19 to 40 s each on one H200.", "r²SCAN+rVV10 spin–orbit single point with a search for a lower electronic state in our DFT code, 2 runs (109 atoms): 18 to 25 s each on one H200."]}